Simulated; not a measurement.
{"property": "adsorption energy", "adsorbate": "AlEt3", "adsorbate_name": "triethylaluminium", "adsorbate_formula": "C6H15Al", "surface": "bare bixbyite Y₂O₃(111)", "series": ["Adsorption of compounds of Al on bare bixbyite Y₂O₃(111), changing the ligands", "Adsorption of AlEt3 on bare oxides, changing the oxide", "Adsorption of AlEt3 on bixbyite Y₂O₃(111), changing how the surface is ended"], "definition": "The energy of the slab with one adsorbate, less those of the relaxed clean slab and the free adsorbate, so that a negative one means binding. It has no zero-point, thermal or spin–orbit term.", "method": "Plane-wave PAW DFT, with a dipole correction and Gaussian smearing of 0.01 eV, extrapolated to none. r²SCAN+rVV10 relaxed the slabs at a cutoff of 570 eV with the Γ point. rev-vdW-DF2, RPBE-D3, HSE06-D3 and ωB97M-V are self-consistent single points on those structures, at 510 eV (570 for ωB97M-V). D3 is the dftd3 library's, with zero damping for RPBE and Becke–Johnson damping for HSE06. The free adsorbate is in a box, at Γ, relaxed from a conformer that the learned potential OrbMol chose. The DFT code's cutoffs are the middle of a smooth edge, and its single points have its search for lower electronic states. The slab's runs have no spin, and that with the adsorbate was tested for a magnetic state.", "slab": "The slab was cut from the bulk crystal, with 3 trilayers, of which the lowest is held. Its back is bare and relaxed. Its cell has 72 O and 48 Y, and one adsorbate on one side, which is 0.52 per nm².", "search": "The learned potential PET-MAD with D3 and another learned potential proposed poses from 240 starts and 48 further moves. DFT took a few steps in 10 trials, and went on to relax 4. The search was for the whole molecule, and didn't look for its reactions, whose products may lie much lower. Starts were put in contact, so a barrier may lie between the gas and a structure here.", "known_errors": "Against 25 measured energies of small molecules on bare MgO, TiO₂ and ZnO, r²SCAN+rVV10 passed our check. It missed them by 0.12 eV on average (20% of their mean), always binding too strongly, and changes between like cases by 0.08 eV (23%). The other methods' errors in the energies were 9% in rev-vdW-DF2, 17% in RPBE-D3, 24% in HSE06-D3 and 19% in ωB97M-V. None of those adsorbates had Al, so this case counts as unchecked. In 76 adsorptions of molecules on silicon and, less often, its oxide and nitride, mostly weak ones, the mean differences from our values corrected to CCSD(T) were 8% (0.05 eV) for r²SCAN+rVV10, 10% for rev-vdW-DF2, 12% for ωB97M-V, 15% for RPBE-D3 and 17% for HSE06-D3. In 70 random cases, two searches that were at least as thorough as this one differed by over 0.05 eV in five (by up to 1.2 eV, or about 50%), and in a sixth only one of them found a minimum with the molecule whole. So a lower structure is missed in a few per cent or more. In 25 cases, 1.3 to 2 times the area moved the energy by 0.02 eV on average (1%), and 0.19 at most. In 27 cases on nine crystalline faces, a slab half as thick again moved it by 0.01 eV on average (1%) and 0.08 at most, but on rutile TiO₂(110) the thickness moved it by up to 0.3 eV (12%).", "notes": ["The energies count from a single molecule, but its vapour can be largely dimers or larger clusters, from which it would bind less strongly."], "adsorption_energy_eV": {"r²SCAN+rVV10": -3.31, "rev-vdW-DF2": -2.85, "RPBE-D3": -2.81, "HSE06-D3": -3.53, "ωB97M-V": -3.36}, "agreement": "The 5 functionals agree on the sign. They span 0.72 eV, or 22% of r²SCAN+rVV10's value.", "log10_of_the_desorption_rate_per_s": {"about": "Only an estimate, which takes the binding energy for the barrier. Its prefactor of 1e16 per second is assumed, and could be off by two or three powers of ten. Each 0.1 eV of error in the energy is about another, and r²SCAN+rVV10 mostly binds too strongly, so the true rate is probably higher, and may lie outside the range. A reaction may come first.", "150 °C": {"r²SCAN+rVV10": -23, "range_over_the_functionals": [-26, -17]}, "300 °C": {"r²SCAN+rVV10": -13, "range_over_the_functionals": [-15, -9]}}, "in_r²SCAN+rVV10": {"geometry": {"about": "A bond here is a distance within 0.4 Å of the sum of two covalent radii, or 0.3 Å with H.", "binding": "Its Al is bonded to 1 O of the surface; 2 of its C are each bonded to 1 Y of the surface.", "bonds_to_the_surface": {"adsorbate Al (which had bonds to 3 C) to surface O (which had bonds to 3 Y)": {"ang": [1.8], "bond_index_ICOBI": [0.58]}, "adsorbate C (which had bonds to 1 C, 2 H and 1 Al) to surface Y (which had bonds to 5 O)": {"ang": [2.78, 2.83], "bond_index_ICOBI": [0.13, 0.13]}}, "height_of_its_lowest_C_over_the_outermost_O_ang": 1.35, "its_most_changed_bonds_free_and_adsorbed_ang": {"Al–C": [[1.963, 2.059], [1.963, 2.059], [1.963, 1.971]], "C–H": [[1.092, 1.106], [1.093, 1.103], [1.099, 1.107], [1.092, 1.098]]}, "angles_free_and_adsorbed_deg": {"at its bonded Al": [[119.9, 120.0, 120.1], [109.4, 109.9, 110.1]]}, "largest_move_in_the_slab_but_for_H_ang": {"O": 0.17}, "shortest_distance_to_its_periodic_images_ang": 8.45}, "parts_of_the_energy_eV": {"straining_the_slab": 0.38, "straining_the_adsorbate": 0.79, "joining_the_two_in_those_shapes": -4.48}, "rVV10's_term_within_the_whole_eV": -0.61, "bader_charges_e": {"net_on_the_adsorbate's_atoms": -0.02, "at_its_closest_bonds_before_and_after": {"adsorbate Al (which had bonds to 3 C)": [2.32, 2.42], "surface O (which had bonds to 3 Y)": [-1.46, -1.6], "adsorbate C (which had bonds to 1 C, 2 H and 1 Al)": [-0.7, -0.64], "surface Y (which had bonds to 5 O)": [2.17, 2.18]}}, "dipole_of_the_free_adsorbate_debye": 0.01, "shift_of_the_vacuum_level_on_adsorption_eV": 0.16, "other_relaxed_structures": [{"binding": "Its Al is bonded to 1 O of the surface; 2 of its C are each bonded to 1 Y of the surface.", "closest_bonds": ["adsorbate Al (which had bonds to 3 C) to surface O (which had bonds to 3 Y), 1.80 Å", "adsorbate C (which had bonds to 1 C, 2 H and 1 Al) to surface Y (which had bonds to 5 O), 2.75 Å"], "energy_from_the_same_zero_eV": -3.21}], "structure": {"about": "In Å, from the slab's nearest atom, with z along the outward normal.", "cell_ang": [[14.966, 0.0, 0.0], [-7.483, 12.961, 0.0], [0.0, 0.0, 29.0]], "adsorbate": ["Al 0.13 0.61 1.69", "C -1.34 -1.42 3.24", "C 0.06 -0.82 3.05", "H -1.36 -2.20 4.01", "H -2.07 -0.66 3.53", "H -1.69 -1.87 2.31", "H 0.76 -1.62 2.77", "H 0.44 -0.44 4.01", "C -1.37 3.45 1.63", "C -1.40 1.95 2.00", "H -0.37 3.88 1.79", "H -1.62 3.62 0.57", "H -2.07 4.06 2.22", "H -1.32 1.90 3.09", "H -2.41 1.55 1.83", "C 3.19 0.68 1.81", "C 1.94 1.59 1.79", "H 3.06 -0.13 2.54", "H 3.37 0.18 0.85", "H 4.11 1.22 2.07", "H 2.15 2.49 1.18", "H 1.83 2.02 2.79"], "nearest_atoms_of_the_slab": ["O 0.00 0.00 0.00", "Y 1.78 1.16 -0.96", "O -1.55 -2.83 -0.05", "O 0.08 2.64 -1.15", "Y -1.78 1.26 -0.72", "Y 0.16 4.88 -0.94", "O -1.95 5.34 -1.51", "O -3.37 2.65 -1.36", "O 2.35 -0.91 -1.50", "O -3.56 0.03 -0.19", "Y -3.91 4.75 -0.58", "O 3.72 2.16 -1.16", "Y 3.89 -2.33 -0.59", "O 5.41 -0.80 -1.36", "O 2.04 -3.10 0.28", "Y 5.88 1.35 -0.74", "Y -3.58 -2.18 -0.53", "Y 4.22 4.36 -0.98", "Y 0.42 -2.11 -0.78", "O 0.05 6.94 -0.18", "O -3.66 6.73 0.29", "O 6.03 3.43 -0.17", "Y -5.27 1.43 -0.53", "O 2.34 5.55 -1.07"]}}, "orbital_levels_from_the_vacuum_eV": {"about": "A thin slab's edges differ from a thick crystal's, and may be those of either face. An empty level within 1.2 eV of the vacuum is left out.", "r²SCAN+rVV10": {"clean_slab_over_the_whole_zone": {"highest_filled": -5.7, "lowest_empty": -2.19}, "free_adsorbate": {"highest_filled": -5.91}, "with_the_adsorbate_on_the_mesh": {"highest_filled": -5.63, "lowest_empty": -2.29, "shares_of_those_on_the_adsorbate": [0.91, 0.02]}}, "HSE06": {"clean_slab_over_the_whole_zone": {"highest_filled": -6.37, "lowest_empty": -1.99}, "free_adsorbate": {"highest_filled": -6.54}, "with_the_adsorbate_on_the_mesh": {"highest_filled": -6.22, "lowest_empty": -2.11, "shares_of_those_on_the_adsorbate": [0.92, 0.01]}}}, "runs_below": "They are those on the slab with its adsorbate, and any that ran out of memory. The references' had like inputs, and are left out with their warnings. The first steps were stopped after six on purpose, which the DFT code can call a failure.", "run_times": ["relaxations with a learned potential, and not DFT (142 atoms): 35 s on one shared H100.", "search for poses with the learned potential PET-MAD-S 1.6.0 and D3 (142 atoms): 2,076 s on 16 vCPUs (AMD EPYC).", "r²SCAN+rVV10 first steps from several poses in the DFT code, 3 runs (142 atoms): 487 to 1,023 s each on 8 vCPUs (Intel Xeon).", "r²SCAN+rVV10 relaxation, 4 runs (142 atoms): 147 to 1,103 s each on 8 vCPUs (AMD EPYC, Intel Xeon).", "r²SCAN+rVV10 single point, 2 runs (142 atoms): 227 to 312 s each on 16 vCPUs (AMD EPYC).", "rev-vdW-DF2 and RPBE single points (142 atoms): 96 s on 8 vCPUs (AMD EPYC).", "HSE06 single point (142 atoms): 725 s on 8 vCPUs (AMD EPYC).", "run in the DFT code that needed more memory: 615 s on 8 vCPUs (Intel Xeon).", "ωB97M-V single point (142 atoms): 1,757 s on 16 vCPUs (AMD EPYC)."]}